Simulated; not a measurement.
{"formula": "VB4O7", "space_group": "Cmcm", "property": "Bader charges", "method": {"name": "r²SCAN+U (U = 1 eV on V), with Bader's analysis of the density", "program": "our DFT code", "known_error": "In our tests on over 100 crystals, our DFT code's and VASP's mean charges of an element differed by 0.01 e in the median, and by about 0.3 e at most, in perchlorates, where our DFT code's match a calculation with all the electrons."}, "notes": ["A Bader charge is not an oxidation state: in a salt it's usually smaller, and in an alloy it also counts how the atoms share the space.", "Our own script averages the atoms' charges, and gives any maximum of the density on a bond between two like atoms of a non-metal or metalloid to those atoms.", "The remaining notes are on the crystal's structure and ground state.", "In our tests on oxides, the gap in r²SCAN with a U missed measured ones by 0.5 eV on average, and was about as often too wide as too narrow.", "r²SCAN+U can choose the wrong magnetic order, or give one to a crystal that really has none."], "values": {"mean_charges_e": {"V": 1.58, "B": 2.44, "O": -1.62}, "mean_basin_volumes_Å3": {"V": 10.4, "B": 1.2, "O": 11.1}}, "structure": {"cell": {"a": 10.969, "b": 6.434, "c": 5.266}, "sites": [["V", "4c", 0, 0.2393, 0.25], ["B", "8e", 0.2056, 0, 0], ["B", "8g", 0.1174, 0.6906, 0.25], ["O", "4c", 0, 0.5801, 0.25], ["O", "8g", 0.2193, 0.5249, 0.25], ["O", "16h", 0.131, 0.1824, 0.5269]], "relaxed_in": "r²SCAN+U (U = 1 eV on V)", "starting_structure": "a calculated one from the Alexandria database"}, "ground_state": {"method": "r²SCAN+U", "program": "our DFT code", "energy_above_hull_meV_per_atom": 45, "magnetic_order": "antiferromagnetic"}, "run_times": {"this_property": ["Our DFT code, r²SCAN+U single point with Bader charges (48 atoms, 128 k-points, spin-polarised): 56 s on 16 vCPUs (AMD EPYC)."]}}